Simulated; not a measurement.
{"property": "hyperfine couplings of a paramagnetic defect, as ESR and ENDOR would see them", "host": "rock-salt MgO", "formula": "MgO", "defect": "Sc on a site of Mg next to a vacancy of Mg", "symbol": "Sc_Mg–v_Mg", "charge": 2, "spin_S": "3/2", "method": "Every coupling is calculated by DFT, and not measured, in the plane-wave PAW program VASP 6.6.1 (a patched build), with the tensors as in Szász, Hornos, Marsman and Gali (Phys. Rev. B 88, 075202). Each is under its method's name: the screened hybrid HSE06; DD-PBE0, an unscreened hybrid with a share of 1/ε∞ = 0.333 of exact exchange (with ε∞ from r²SCAN in our DFT code); the meta-GGA r²SCAN; or the GGA PBEsol. With less exact exchange a trapped carrier tends to spread further. The cell has 160 sites, on r²SCAN's lattice from our DFT code, with the Γ point alone, a cutoff of 405 eV and the PAW files Mg_pv, O and Sc_sv. The starting structure and the spin came from an earlier search over sites, shapes and spins, in r²SCAN and HSE06 in our DFT code. HSE06 relaxed it at that spin, aiming at forces under 0.05 eV/Å. Each method was then made self-consistent at that one structure and spin, from HSE06's orbitals. The contact term includes VASP's perturbative term for the core's polarisation at O and Sc, which VASP finds with a GGA's potential in every method. It leaves out the frozen core's polarisation at Mg. No zero-field splitting is given, since this method can't give one for spins on heavier atoms or on separate anions. The calculation is scalar-relativistic, with no spin–orbit coupling, and so has no g shift and no orbital term. It has no vibrations either. Nuclear spins, moments and abundances are from EasySpin's table, after Stone (IAEA INDC(NDS)-0658 and 0650).", "lab_check": "For nuclei other than transition-metal guests' own, the method passed its check against 73 measured couplings of 45 centres: HSE06's median error in a coupling's size was 7%, with 65 within 30%. DD-PBE0's was 7%, r²SCAN's 10% and PBEsol's 19%. HSE06's median error in 16 measured quadrupole couplings' sizes was 8%, and 58 of 71 centres had the point group of their source's model. Signs weren't checked, and many of the measured values were read from abstracts or from others' tables. Another 8 measured centres have no finished calculation.", "known_error": "In tests in HSE06 on a few centres, the largest coupling of the atom with the most spin changed by up to 7% in a cell twice as large (5 centres, in SiC, AlN, Si₃N₄ and HfO₂), by up to 3% with a higher cutoff and finer grids (9 centres), and by under 1% when relaxed further (10). In the first two of those tests, weaker couplings changed by up to 11% and 6%. All of those were at the Γ point. For five more centres in smaller cells of InGaZnO₄, In₂O₃ and ZnO, three of them at a mean-value point, the higher cutoff and finer grids changed none by over 4%. In narrower gaps the spin reaches further, and the errors are larger: for Se⁺ in Si, in PBEsol, 512 sites on a mesh changed the nearest Si's coupling by about 20%, and a weaker one by over a factor of two. Each PAW file was tested on a few small radicals or free ions, against all-electron X2C in PySCF in the same functional, with the coupling's operator by our own code. Each isotope below has VASP's error in a for the worst test with s-like spin, and for the worst with pure p or d spin, whose a comes from polarisation alone, where there was such a test. Those errors are percentages of the all-electron HSE06 value, and a positive one lies on the side away from zero. With p or d spin, much of r²SCAN's and PBEsol's difference from HSE06 in a is this error in the core's treatment, so b and the atoms' spins compare the functionals more fairly. The field gradients weren't tested in that way. Quadrupole couplings of B, Zn, Ga, Ge and In may be somewhat off. Searching 61 defects again, with three times the random moves, found a lower state at 7 of their 183 stable charges (4%).", "definitions": "Couplings are for H = S·A·I, with the state's whole spin S, and include the sign of the isotope's magnetic moment. The isotropic part a is the contact term. The axial part b is half of the dipolar principal value of largest size, so an axial tensor has a + 2b along its axis and a − b across it. At g = 2, 28.0 MHz splits a line by 1 mT. Vzz is the electric field gradient's principal value of largest size, and η is |Vxx − Vyy|/|Vzz|. In the methods other than HSE06, b and Vzz are from the principal values whose axes lie nearest to HSE06's. An atom's spin is the net spin, in electrons, of all the space that is nearer to it than to any other atom, so a vacancy's is shared among its neighbours. The parts by angular momentum are those within its PAW sphere, which misses much of a diffuse orbital and can take in some of a neighbour's. Places are in Å from the defect's middle. They and the axes are in the Cartesian frame of the primitive cell below. A small v is a vacancy.", "structure_in_HSE06": {"in_words": "One Sc lies on a 6-fold site of Mg, with 6 O at 2.05 to 2.17 Å. A 6-fold site of Mg is empty, 2.89 Å from the Sc.", "atoms_as_element_x_y_z_spin": ["Sc 0.00 1.02 1.02 0.00", "O 0.00 1.21 -1.02 0.02", "O 0.00 -1.02 1.21 0.02", "O -2.09 1.07 1.07 0.00", "O 2.10 1.07 1.07 0.00", "O 0.00 -1.05 -3.12 0.54", "O 2.10 -1.03 -1.02 0.75", "O 0.00 -3.12 -1.05 0.54", "O -2.11 -1.02 -1.02 0.75", "O 0.00 3.18 1.10 0.00", "O 0.00 1.09 3.18 0.00"]}, "spin_on_all_atoms_by_element": {"HSE06": {"Mg": -0.06, "O": 3.06, "Sc": 0.0}, "DD-PBE0": {"Mg": -0.05, "O": 3.06, "Sc": 0.0}, "r²SCAN": {"Mg": -0.07, "O": 3.07, "Sc": 0.0}, "PBEsol": {"Mg": -0.04, "O": 3.04, "Sc": 0.0}}, "isotopes": {"⁴⁵Sc": {"I": "7/2", "γ/2π_MHz/T": 10.359, "Q_barn": -0.22, "natural_abundance_percent": 100.0, "tests_on_radicals": {"with pure d spin": {"all_electron_a_in_HSE06_MHz": -230, "VASP's_error_percent": {"HSE06": 3, "r²SCAN": -24, "PBEsol": 4}}, "with s-like spin": {"all_electron_a_in_HSE06_MHz": 1569, "VASP's_error_percent": {"HSE06": -4, "r²SCAN": 1, "PBEsol": -4}}, "VASP's_error_in_b_in_HSE06_percent": 13}}, "¹⁷O": {"I": "5/2", "γ/2π_MHz/T": -5.774, "Q_barn": -0.0256, "natural_abundance_percent": 0.038, "tests_on_radicals": {"with s-like spin": {"all_electron_a_in_HSE06_MHz": -275, "VASP's_error_percent": {"HSE06": 3, "r²SCAN": 15, "PBEsol": 6}}, "with pure p spin": {"all_electron_a_in_HSE06_MHz": -58.8, "VASP's_error_percent": {"HSE06": 5, "r²SCAN": 69, "PBEsol": 19}}, "VASP's_error_in_b_in_HSE06_percent": 2}}, "²⁵Mg": {"I": "5/2", "γ/2π_MHz/T": -2.608, "Q_barn": 0.199, "natural_abundance_percent": 10.0, "tests_on_radicals": {"with s-like spin": {"all_electron_a_in_HSE06_MHz": -177, "VASP's_error_percent": {"HSE06": 0, "r²SCAN": -6, "PBEsol": 0}}, "VASP's_error_in_b_in_HSE06_percent": 1}}}, "about_the_shells": "No symmetry was imposed on the runs. The approximate point group has those of the crystal's operations that keep the nearby atoms within 0.07 Å (0.2 Å in a flexible network, if its bonds match), and the main spins and their couplings within 15%, in HSE06 or on a mesh if one was run. Spins and tensors are averaged over it, since the supercell and its k-point often have less symmetry than the defect. Where they split like nuclei by more than that, the group found is too low. A shell is the nuclei of one element that lie about as far from the defect's middle and whose principal values match within about 5% of the largest, by symmetry or by chance. Its values are their mean, and its place, neighbours and axis are those of one of them. Only the defect's own atoms, those with the most spin and the most strongly coupled are given, and none that lies nearly as close to the defect's image in the next cell. The values are for one frozen structure, whose spin can be gathered on fewer atoms than ESR finds. A real centre that hops or tunnels between like distortions shows their average, and one on another of the host's sites may differ.", "approximate_point_group": "C2v", "shells": [{"nucleus": "⁴⁵Sc", "count": 1, "role": "the defect's own", "place_Å": "0.00 1.02 1.02", "from_the_nearest_atom_with_the_most_spin_Å": 3.57, "neighbours": "6 O at 2.05 to 2.17 Å", "spin_on_each_atom": {"HSE06": -0.002, "DD-PBE0": -0.002, "r²SCAN": -0.002, "PBEsol": -0.001}, "spin_in_its_sphere_in_HSE06": {"d": -0.002}, "isotropic_a_MHz": {"HSE06": -0.18, "DD-PBE0": -0.14, "r²SCAN": -0.44, "PBEsol": -0.4}, "core's_part_of_a_in_HSE06_MHz": 0.08, "axial_b_MHz": {"HSE06": 0.16, "DD-PBE0": 0.16, "r²SCAN": 0.15, "PBEsol": 0.14}, "principal_values_in_HSE06_MHz": [-0.39, -0.29, 0.15], "axis_of_b_in_HSE06": "0.00 0.71 0.71", "quadrupole_coupling_eQVzz/h_MHz": {"HSE06": 6.7, "DD-PBE0": 6.77, "r²SCAN": 6.62, "PBEsol": 6.58}, "η_in_HSE06": 0.84}, {"nucleus": "¹⁷O", "count": 2, "role": "the one with the most spin in HSE06", "place_Å": "-2.11 -1.02 -1.02", "neighbours": "5 Mg at 2.13 to 2.23 Å", "spin_on_each_atom": {"HSE06": 0.753, "DD-PBE0": 0.806, "r²SCAN": 0.612, "PBEsol": 0.487}, "spin_in_its_sphere_in_HSE06": {"s": 0.011, "p": 0.605}, "isotropic_a_MHz": {"HSE06": -15.0, "DD-PBE0": -17.0, "r²SCAN": -25.4, "PBEsol": -7.72}, "core's_part_of_a_in_HSE06_MHz": 31.6, "axial_b_MHz": {"HSE06": -37.2, "DD-PBE0": -39.7, "r²SCAN": -30.0, "PBEsol": -21.5}, "principal_values_in_HSE06_MHz": [-89.4, 22.6, 21.8], "axis_of_b_in_HSE06": "0.99 -0.08 -0.08", "quadrupole_coupling_eQVzz/h_MHz": {"HSE06": -14.0, "DD-PBE0": -15.1, "r²SCAN": -10.9, "PBEsol": -7.37}, "η_in_HSE06": 0.01}, {"nucleus": "¹⁷O", "count": 2, "place_Å": "0.00 -3.12 -1.05", "from_the_nearest_atom_with_the_most_spin_Å": 2.97, "neighbours": "5 Mg at 2.09 to 2.20 Å", "spin_on_each_atom": {"HSE06": 0.543, "DD-PBE0": 0.552, "r²SCAN": 0.484, "PBEsol": 0.426}, "spin_in_its_sphere_in_HSE06": {"s": 0.01, "p": 0.452}, "isotropic_a_MHz": {"HSE06": -14.5, "DD-PBE0": -16.9, "r²SCAN": -21.4, "PBEsol": -7.58}, "core's_part_of_a_in_HSE06_MHz": 23.7, "axial_b_MHz": {"HSE06": -26.4, "DD-PBE0": -27.4, "r²SCAN": -21.8, "PBEsol": -16.2}, "principal_values_in_HSE06_MHz": [-67.3, 13.1, 10.8], "axis_of_b_in_HSE06": "0.00 0.98 -0.21", "quadrupole_coupling_eQVzz/h_MHz": {"HSE06": -9.62, "DD-PBE0": -10.1, "r²SCAN": -7.68, "PBEsol": -5.38}, "η_in_HSE06": 0.07}, {"nucleus": "¹⁷O", "count": 4, "place_Å": "-4.18 -1.02 1.05", "from_the_nearest_atom_with_the_most_spin_Å": 2.93, "neighbours": "6 Mg at 2.08 to 2.14 Å", "spin_on_each_atom": {"HSE06": 0.032, "DD-PBE0": 0.026, "r²SCAN": 0.042, "PBEsol": 0.045}, "spin_in_its_sphere_in_HSE06": {"s": 0.001, "p": 0.029}, "isotropic_a_MHz": {"HSE06": -0.77, "DD-PBE0": -0.91, "r²SCAN": -1.49, "PBEsol": -0.43}, "core's_part_of_a_in_HSE06_MHz": 1.56, "axial_b_MHz": {"HSE06": -1.94, "DD-PBE0": -1.63, "r²SCAN": -2.33, "PBEsol": -2.22}, "principal_values_in_HSE06_MHz": [-4.65, 1.18, 1.17], "axis_of_b_in_HSE06": "0.72 -0.02 -0.69", "quadrupole_coupling_eQVzz/h_MHz": {"HSE06": -0.77, "DD-PBE0": -0.69, "r²SCAN": -0.82, "PBEsol": -0.71}, "η_in_HSE06": 0.49}, {"nucleus": "¹⁷O", "count": 2, "place_Å": "0.00 -5.21 1.06", "from_the_nearest_atom_with_the_most_spin_Å": 5.12, "neighbours": "6 Mg at 2.09 to 2.13 Å", "spin_on_each_atom": {"HSE06": 0.03, "DD-PBE0": 0.024, "r²SCAN": 0.043, "PBEsol": 0.048}, "spin_in_its_sphere_in_HSE06": {"s": 0.001, "p": 0.027}, "isotropic_a_MHz": {"HSE06": -0.7, "DD-PBE0": -0.74, "r²SCAN": -1.59, "PBEsol": -0.47}, "core's_part_of_a_in_HSE06_MHz": 1.48, "axial_b_MHz": {"HSE06": -1.82, "DD-PBE0": -1.51, "r²SCAN": -2.3, "PBEsol": -2.24}, "principal_values_in_HSE06_MHz": [-4.34, 1.14, 1.1], "axis_of_b_in_HSE06": "0.00 0.72 -0.70", "quadrupole_coupling_eQVzz/h_MHz": {"HSE06": -0.82, "DD-PBE0": -0.72, "r²SCAN": -0.93, "PBEsol": -0.86}, "η_in_HSE06": 0.3}, {"nucleus": "¹⁷O", "count": 4, "place_Å": "-4.19 -3.10 -1.02", "from_the_nearest_atom_with_the_most_spin_Å": 2.95, "neighbours": "6 Mg at 2.08 to 2.13 Å", "spin_on_each_atom": {"HSE06": 0.022, "DD-PBE0": 0.018, "r²SCAN": 0.031, "PBEsol": 0.034}, "spin_in_its_sphere_in_HSE06": {"p": 0.021}, "isotropic_a_MHz": {"HSE06": -0.39, "DD-PBE0": -0.49, "r²SCAN": -0.97, "PBEsol": -0.18}, "core's_part_of_a_in_HSE06_MHz": 1.1, "axial_b_MHz": {"HSE06": -1.4, "DD-PBE0": -1.17, "r²SCAN": -1.72, "PBEsol": -1.59}, "principal_values_in_HSE06_MHz": [-3.19, 1.03, 0.99], "axis_of_b_in_HSE06": "0.74 0.68 -0.03", "quadrupole_coupling_eQVzz/h_MHz": {"HSE06": -0.54, "DD-PBE0": -0.5, "r²SCAN": -0.56, "PBEsol": -0.46}, "η_in_HSE06": 0.67}, {"nucleus": "²⁵Mg", "count": 2, "place_Å": "4.34 -1.02 -1.02", "from_the_nearest_atom_with_the_most_spin_Å": 2.24, "neighbours": "6 O at 2.01 to 2.24 Å", "spin_on_each_atom": {"HSE06": 0.007, "DD-PBE0": 0.009, "r²SCAN": 0.005, "PBEsol": 0.005}, "spin_in_its_sphere_in_HSE06": {"s": -0.002, "p": 0.001, "d": 0.002}, "isotropic_a_MHz": {"HSE06": 1.89, "DD-PBE0": 1.74, "r²SCAN": 1.51, "PBEsol": 0.95}, "axial_b_MHz": {"HSE06": -0.27, "DD-PBE0": -0.3, "r²SCAN": -0.21, "PBEsol": -0.17}, "principal_values_in_HSE06_MHz": [2.17, 2.16, 1.35], "axis_of_b_in_HSE06": "1.00 0.03 0.03", "quadrupole_coupling_eQVzz/h_MHz": {"HSE06": 5.72, "DD-PBE0": 6.46, "r²SCAN": 4.08, "PBEsol": 2.41}, "η_in_HSE06": 0.04}, {"nucleus": "²⁵Mg", "count": 2, "place_Å": "0.00 -5.32 -1.03", "from_the_nearest_atom_with_the_most_spin_Å": 4.78, "neighbours": "6 O at 2.03 to 2.20 Å", "spin_on_each_atom": {"HSE06": 0.005, "DD-PBE0": 0.005, "r²SCAN": 0.004, "PBEsol": 0.005}, "spin_in_its_sphere_in_HSE06": {"s": -0.002, "p": 0.001, "d": 0.002}, "isotropic_a_MHz": {"HSE06": 1.46, "DD-PBE0": 1.37, "r²SCAN": 1.19, "PBEsol": 0.83}, "axial_b_MHz": {"HSE06": -0.23, "DD-PBE0": -0.23, "r²SCAN": -0.19, "PBEsol": -0.17}, "principal_values_in_HSE06_MHz": [1.69, 1.69, 1.01], "axis_of_b_in_HSE06": "0.00 1.00 -0.05", "quadrupole_coupling_eQVzz/h_MHz": {"HSE06": 3.76, "DD-PBE0": 4.06, "r²SCAN": 2.71, "PBEsol": 1.6}, "η_in_HSE06": 0.06}], "agreement_between_methods": {"about": "Each is against HSE06. The overlap is 1 − Σ|s − s′|/Σ(|s| + |s′|) over all atoms, and is 1 where their spins are the same. The counts and the mean are over the shells above that have a principal value of 5 MHz or more in HSE06, and the mean is of the changes' sizes, in the principal value whose axis lies nearest to that of HSE06's largest.", "DD-PBE0": {"overlap_of_the_atoms'_spins": 0.96, "shells_with_the_same_sign_of_a": "2 of 2", "same_strongest_shell": true, "mean_change_in_the_largest_principal_value_percent": 7}, "r²SCAN": {"overlap_of_the_atoms'_spins": 0.87, "shells_with_the_same_sign_of_a": "2 of 2", "same_strongest_shell": true, "mean_change_in_the_largest_principal_value_percent": 4}, "PBEsol": {"overlap_of_the_atoms'_spins": 0.75, "shells_with_the_same_sign_of_a": "2 of 2", "same_strongest_shell": true, "mean_change_in_the_largest_principal_value_percent": 42}}, "host_crystal": {"space_group": "Fm-3m", "primitive_cell_Å": ["2.1019 -2.1019 0.0000", "-2.1019 0.0000 -2.1019", "2.1019 2.1019 0.0000"], "supercell_matrix": [[1, 4, 5], [-1, -2, 3], [3, -2, -1]], "nearest_image_Å": 12.6}, "run_times": ["a rough start in PBEsol or PBEsol+U, an HSE06 relaxation, and the couplings in HSE06 and then in the three other methods, in VASP (159 atoms): 7,331 s on 16 vCPUs (AMD EPYC)."]}